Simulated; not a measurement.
{"formula": "La3HfBi5", "space_group": "P6_3/mcm", "property": "surface energy and work function", "of": {"face": "(1 1 -2 0)", "termination": "Bi, with 2 La at 0.67 Å beneath it as cut"}, "method": {"name": "r²SCAN+rVV10 on a slab", "program": "dft", "known_error": "In our r²SCAN tests, work functions were 0.2 eV too low on average and up to 0.7 (37 faces of 16 crystals), and five elements' mean surface energies within 21% of measurement; compounds' are untested."}, "notes": ["The surface stress is rough: in our test on one face of a metal, it went from 0.8 to 1.9 N/m with the mesh and the thickness.", "The cut isn't flat, but goes round some atoms.", "The cut breaks 19.9 La–Bi (3.31 to 3.54 Å) and 3.6 La–La (4.00 Å) bonds per nm², for the two new faces together.", "The slab is bare and stoichiometric. A learned potential (PET-OMat) chose its cut and starting positions, from which r²SCAN+rVV10 relaxed it. A reconstruction may have been missed, and no other thickness was tried.", "The values leave out spin–orbit coupling."], "values": {"surface_energy_J_per_m2": 0.82, "work_function_eV": 3.39, "tensile_surface_stress_averaged_over_directions_N_per_m": 0.8, "outer_atoms_move_out_from_slab_middle_A": {"Bi": -0.07}}, "structure": {"cell": {"a": 9.812, "c": 6.507}, "sites": [["La", "6g", 0.3811, 0, 0.25], ["Hf", "2b", 0, 0, 0], ["Bi", "4d", "1/3", "2/3", 0], ["Bi", "6g", 0.7416, 0, 0.25]], "relaxed_in": "r²SCAN+rVV10", "starting_structure": "a measured one from the Crystallography Open Database", "slab": {"atoms": 54, "thickness_A": 14.7, "surface_cell": {"a": 6.51, "b": 17.0, "gamma": 90.0}}}, "ground_state": {"method": "r²SCAN+rVV10", "program": "dft", "energy_above_hull_meV_per_atom": 0, "magnetic_order": "none"}, "notes_on_the_results": {"notes": ["Another cut of this face gives 0.9 J/m²."]}, "run_times": {"this_property": ["The learned potential PET-OMat, first guess at the structure, which DFT may not use (18 atoms): 10 s on 4 vCPUs (AMD EPYC).", "The learned potential PET-OMat, screening and relaxations of candidate slabs, 3 runs (at most 112 atoms): from 47 s (1 face) to 5.0 min (11 faces) on 16 vCPUs, summing to 6.9 min.", "r²SCAN+rVV10 relaxation in a fixed cell, 5 runs (cell with vacuum): from 46 s (36 atoms, 16 k-points, 6 steps) to 5.3 min (72 atoms, 12 k-points, 7 steps) on 16 vCPUs (Intel Xeon), summing to 12 min.", "r²SCAN+rVV10 single point, 9 runs: from 25 s (18 atoms, 360 k-points) to 4.9 min (72 atoms, 24 k-points, cell with vacuum) on 16 vCPUs (Intel Xeon), summing to 18 min.", "Together these used 9.9 vCPU-hours.", "These runs were for 5 cuts of its faces together."]}}